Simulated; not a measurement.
{"formula": "ThS2", "space_group": "Pnma", "property": "electronic permittivity and Born charges", "method": {"name": "HSE06 perturbation theory, with the ions held, on the structure from r²SCAN", "program": "dft", "known_error": "In our tests of HSE06 on 19 crystals without moments, the electronic permittivity was typically 2% from the measured one, and at worst 35% too low."}, "notes": ["The indices and the reflectance, at normal incidence, hold well below the gap and above the vibrations, and the polarisability is by Clausius and Mossotti's relation. A single permittivity is a mean over directions, and the single index and the reflectance follow from the mean electronic permittivity. The principal indices are listed lowest first, and the birefringence is their spread.", "Tensors have x along a and y in the plane of a and b, and a Born tensor is that of the atom at its site's listed position, with a row for each direction of the field. An element's sites are numbered in the structure's order.", "The structure's stability wasn't tested in HSE06.", "The values leave out spin–orbit coupling.", "The remaining notes are on the crystal's structure and ground state.", "A real form can lie above another if it is made at high pressure or temperature. DFT can also misrank two forms, as r²SCAN puts rutile above anatase, and hcp Co above bcc.", "The gap in r²SCAN is typically 20 to 30% too narrow, by our tests."], "caution": "Some of these results are doubtful; see the notes after them.", "values": {"electronic_permittivity": 7.9, "refractive_index": 2.81, "principal_refractive_indices": [2.805, 2.812, 2.814], "birefringence": 0.009, "reflectance_below_the_gap": 0.226, "electronic_polarisability_Å3_per_formula_unit": 11.3, "electronic_permittivity_tensor": [[7.87, 0, 0], [0, 7.91, 0], [0, 0, 7.92]], "born_charges_e": [{"site": "Th", "mean": 5.62, "tensor": [[5.5, 0, 0.12], [0, 5.68, 0], [0.28, 0, 5.68]]}, {"site": "S1", "mean": -2.73, "tensor": [[-2.51, 0, 0.24], [0, -2.53, 0], [0.28, 0, -3.16]]}, {"site": "S2", "mean": -2.89, "tensor": [[-2.99, 0, -0.05], [0, -3.15, 0], [-0.18, 0, -2.53]]}]}, "structure": {"cell": {"a": 7.287, "b": 4.31, "c": 8.648}, "sites": [["Th", "4c", 0.2499, 0.25, 0.1163], ["S", "4c", 0.3605, 0.25, 0.4287], ["S", "4c", 0.4729, 0.25, 0.8354]], "relaxed_in": "r²SCAN", "starting_structure": "a measured one from the Crystallography Open Database"}, "ground_state": {"method": "r²SCAN", "program": "dft", "energy_above_hull_meV_per_atom": 13, "magnetic_order": "none"}, "notes_on_the_results": {"notes": ["Where the gap without exact exchange is narrow or closed, as it is here, HSE06's electronic permittivity can be far off.", "The remaining notes are on the crystal's structure and ground state.", "The crystal lies 13 meV per atom above another structure of this formula, one from Alexandria in space group Fm-3m."]}, "run_times": {"this_property": ["HSE06 single point (12 atoms, 45 k-points): 20 s on 16 vCPUs (AMD EPYC).", "HSE06 DFPT permittivity and Born charges with their ground state (12 atoms, 45 k-points, further k-points of its own for the field's response): 53 s on 32 vCPUs (AMD EPYC).", "Together these used 34 vCPU-minutes."]}}